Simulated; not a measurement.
{"formula": "Rb8O3Cl2", "space_group": "C2/m", "property": "spin–orbit splittings at the band edges", "method": {"name": "r²SCAN with spin–orbit coupling", "program": "dft", "known_error": "In our tests on 11 semiconductors with no atom heavier than tellurium, r²SCAN's split-off energies were typically 5% under the measured ones (in Carrier and Wei, arXiv:cond-mat/0403409), while its gaps are usually too narrow, and its spin splittings have had only one test against measurement (Sakano et al., arXiv:1205.3005)."}, "notes": ["The bands, and so the gap, were made self-consistent with spin–orbit coupling, with no atom moved.", "The crystal has an inversion, which with time reversal keeps every level twofold, so no band's spins are split.", "Coordinates of k are in the reciprocal axes of the conventional cell."], "caution": "The crystal's structure or ground state is in some doubt; see the notes after the results.", "structure": {"cell": {"a": 15.412, "b": 8.385, "c": 7.13, "beta": 109.17}, "sites": [["Rb", "4i", 0.095, 0, 0.4048], ["Rb", "4i", 0.3862, 0, 0.5108], ["Rb", "8j", 0.1011, 0.217, 0.8873], ["O", "2a", 0, 0, 0], ["O", "4h", 0, 0.2599, 0.5], ["Cl", "4i", 0.2747, 0, 0.8369]], "relaxed_in": "r²SCAN+rVV10", "starting_structure": "a calculated one from the Alexandria database"}, "values": {"r²SCAN_gap_without_the_coupling_eV": 1.12, "r²SCAN_gap_with_the_coupling_eV": 1.12, "valence_top_at": "zone-boundary point k = (0.5, 0.5, 0)", "conduction_bottom_at": "Γ", "valence_spin_splitting_meV": 0, "valence_spin_splitting_coefficient_α_eV_Å": 0, "conduction_spin_splitting_meV": 0, "conduction_spin_splitting_coefficient_α_eV_Å": 0}, "ground_state": {"method": "r²SCAN+rVV10", "program": "dft", "energy_above_hull_meV_per_atom": 44, "magnetic_order": "none"}, "notes_on_the_results": {"notes": ["Without the coupling, neither edge is a threefold level that lies clear of the other bands, so no split-off energy is given.", "The remaining notes are on the crystal's structure and ground state.", "At its size, the gap in r²SCAN+rVV10 is typically 20 to 40% too narrow, by our tests, and can be under half the real one."]}, "run_times": {"this_property": ["r²SCAN single point (13 atoms, 24 k-points): 11 s on 4 vCPUs (Intel Xeon).", "r²SCAN single point (13 atoms, 100 k-points): 15 s on 16 vCPUs (AMD EPYC).", "r²SCAN single point with band energies (13 atoms, 24 k-points, bands at 77 k-points): 15 s on 16 vCPUs (Intel Xeon).", "r²SCAN single point with band energies (13 atoms, 24 k-points, bands at 23 k-points): 14 s on 4 vCPUs (Intel Xeon).", "r²SCAN+SOC single point with band energies (13 atoms, 24 k-points, with a search for the band edges over many further k-points): 23 s on 16 vCPUs (Intel Xeon).", "Together these used 16 vCPU-minutes."]}}